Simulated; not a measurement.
{"formula": "FeB2", "space_group": "P6_3/mmc", "property": "magnetic ground state among collinear orders", "method": {"name": "r²SCAN", "program": "dft", "known_error": "On metals of V to Ni other than oxides and halides in our tests, it told rightly whether a magnet has a net moment or is an antiferromagnet in 82 of 96, made strong magnets' net moments 14% too large on average, and gave moments to 13 of 22 that have no magnetic order. Its competing phases and elements may have used one too. Put on one zero, their energies agreed within 0.13 meV per atom in nine of ten, but about one magnetic run in fifty ended in another state."}, "notes": ["The moments are spins alone, and a site's is that within a sphere whose radius is about 0.4 of its atom's shortest bond.", "r²SCAN puts the magnetic metals Cr, Fe and Co too low in energy beside many of their compounds, so one that has been made can seem unstable, most of all where that element is among its competing phases.", "r²SCAN can give a metal moments that are too large, or that the real one lacks, and can choose the wrong order."], "caution": "Some of these results are doubtful; see the notes after them.", "structure": {"cell": {"a": 2.8, "c": 6.704}, "sites": [["Fe", "2c", "1/3", "2/3", 0.25], ["B", "4f", "1/3", "2/3", 0.5559]], "relaxed_in": "r²SCAN", "starting_structure": "a calculated one from the Alexandria database"}, "values": {"magnetic_order": "antiferromagnetic", "kind_of_order_is_decided_in_this_method": true, "net_moment_μB_per_formula_unit": 0.0, "site_moments_μB": {"Fe": [0.9, -0.9], "B": [0.04, -0.04]}, "list_of_orders": [{"order": "the ground state's order (spins opposed in none of the Fe–Fe pairs at 2.79 Å and all at 3.72 Å)", "energy_meV_per_magnetic_atom": -23}, {"order": "spins opposed in none of the Fe–Fe pairs at 2.79 Å and half at 3.72 Å", "energy_meV_per_magnetic_atom": -10.6}, {"order": "parallel spins (0.7 μB on Fe)", "energy_meV_per_magnetic_atom": 0}, {"order": "spins opposed in 1/3 of the Fe–Fe pairs at 2.79 Å and 5/6 at 3.72 Å (0.4 to 0.8 μB on Fe)", "energy_meV_per_magnetic_atom": 2.3}]}, "ground_state": {"method": "r²SCAN", "program": "dft", "energy_above_hull_meV_per_atom": 68}, "notes_on_the_results": {"notes": ["By their coarse meshes of k-points, the list's energies can be several meV off.", "Another structure of this formula, one from the Materials Project in space group Pnma, lies 28 meV per atom below the crystal.", "Spins are parallel out to 2.80 Å, and opposed in all of the Fe–Fe pairs at 3.72 Å and in all at 4.66 Å. The spins form alternating (001) layers, 3.4 Å apart.", "This is the lowest state found from 14 collinear starts. The list's distances and energies, per Fe, are from rougher runs with fewer k-points, on the structure relaxed from parallel spins. With the two compared states relaxed and with the full k-points, this state lies 24 meV per Fe below parallel spins. The list leaves out further states, from +5.8 up."]}}